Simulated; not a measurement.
{"material": "YMoC2", "space_group": "Pnma (62)", "method": "Plane-wave PAW DFT in our DFT code, on a perfect, fully ordered crystal, which may really be disordered, or stable only at another pressure or temperature. The main method, r²SCAN, relaxed it at 0 K within its space group, and searched its primitive cell for a lower electronic or magnetic state. Its Fermi surface is in r²SCAN, PBEsol, LAK (the meta-GGA of Lebeda, Aschebrock and Kümmel), HSE06 and r²SCAN with spin–orbit coupling, all from that structure and any moments, with no further search. Spin–orbit coupling is left out unless it's named. The interpolated bands were cut into sheets at a row of energies, for a thermal mean at 295 K, and Chambers's formula was summed over the electrons' semiclassical orbits on them, without magnetic breakdown. Except in any section on phonons, the scattering isn't calculated. Every state is assumed to have either the same mean free path λ or the same relaxation time, whose size then cancels from the weak-field Hall coefficient. In r²SCAN with spin–orbit coupling the sheets are the program's coarser ones, since the run with the usual ones failed. The Hall tensors for assumed scattering in r²SCAN with spin–orbit coupling, at 295 K, and any bands' parts of them, come instead from further runs, in which our own code summed the weak-field limit of Chambers's formula over the sheets' triangles, with no orbits. Those sheets were cut at the usual accuracy, though in r²SCAN with spin–orbit coupling without the program's optional refinement.", "definitions": "The Hall tensor R is that of E = (R B) × J, and is negative for electrons. Its mean is a third of its trace. The Hall density is 1/|eR|, from that mean, and counts the carriers only for a single round pocket. ρλ is the resistivity times an equal path, and its mean is that of the mean conductivity. The Hall mobility is the size of the mean R over the mean resistivity, so in an anisotropic metal it mixes directions. It's left out where the anisotropy is extreme, or puts it above the mobility for every choice of axes. The ballistic conductance is per area of the named plane. x lies along a, y in the plane of a and b, and z at right angles to both.", "tests": "Our tests, as shares of a Hall tensor's largest component (or of 0.5e-10 m³/C, if that is more), for assumed scattering: in the main method, finer meshes and sheets moved about 4,000 metals' tensors at 0 K by a median 0.3%, about one in 100 by over 10%, and the worst by 56%. Our own sum over the triangles stands in for the orbits where the usual sheets failed, where ρλ differs over tenfold between directions, or where the tensors at 0 and 295 K lie very far apart. In PBEsol, VASP with BoltzTraP2 repeated 131 cells of up to 8 atoms within a median 2.5% for equal paths and 5% for equal times, though a tenth were over about 20% off, and the worst 73%. The finer settings moved the mean transverse magnetoresistance at 100 T nm by a median 0.3% of itself and up to 20%, where it's over 0.001%. HSE06's k-mesh is twice as coarse as the others', and neither it nor the phonons' meshes were tested.", "lab_check": "Our Hall coefficients missed their lab check, which was fixed beforehand for equal paths. In 15 nonmagnetic compounds at room temperature, two of them silicides and none an aluminide, the main method's differed from the measured ones by a median 59%, with one sign wrong, and 5 of 14 elements' signs were wrong too. For equal times the compounds' differed by 57%, with no sign wrong. With the phonons' own scattering they differed by 39%, with no sign wrong, in the 14 that gave a value. Most of the measurements are of films or were read off figures, and three doubtful ones were left out. Other studies of three of our worst misses, which we looked for only afterwards, differ from those used by up to tenfold and lie nearer to ours, so these figures may overstate our errors up to twofold.", "doubts": ["Some of these results are doubtful; see the notes after them."], "with_the_phonons'_scattering": "Its phonons weren't calculated, so its stability is unchecked too.", "Hall_coefficient_at_295_K_for_assumed_scattering_1e-10_m3_C": {"r²SCAN": {"equal_mean_free_paths": {"field along a": 1.34, "field along b": -6.22, "field along c": 4.45, "mean": -0.145}, "equal_relaxation_times": {"field along a": 4.2, "field along b": -2.84, "field along c": 6.83, "mean": 2.73}}, "PBEsol": {"equal_mean_free_paths": {"field along a": 0.973, "field along b": -6.82, "field along c": 5.35, "mean": -0.164}, "equal_relaxation_times": {"field along a": 4.17, "field along b": -3.06, "field along c": 7.66, "mean": 2.92}}, "LAK": {"equal_mean_free_paths": {"field along a": 1.5, "field along b": -6.18, "field along c": 4.15, "mean": -0.179}, "equal_relaxation_times": {"field along a": 4.17, "field along b": -2.79, "field along c": 6.54, "mean": 2.64}}, "HSE06": {"equal_mean_free_paths": {"field along a": 2.7, "field along b": -6.11, "field along c": 4.79, "mean": 0.461}, "equal_relaxation_times": {"field along a": 4.86, "field along b": -2.63, "field along c": 6.98, "mean": 3.07}}, "r²SCAN with spin–orbit coupling": {"equal_mean_free_paths": {"field along a": 1.27, "field along b": -6.15, "field along c": 4.56, "mean": -0.107}, "equal_relaxation_times": {"field along a": 4.08, "field along b": -2.58, "field along c": 7.04, "mean": 2.84}}}, "its_mean_for_equal_paths": {"sign": "The methods disagree on its sign.", "range_across_methods_1e-10_m3_C": 0.64, "as_percent_of_their_mean_size": 300.0, "equal_times_give_the_opposite_sign_in": ["r²SCAN", "PBEsol", "LAK", "r²SCAN with spin–orbit coupling"]}, "by_band_in_r²SCAN_for_equal_paths": {"about": "The bands near the Fermi level, upwards in energy, but for those with next to no part. Two that a screw axis sticks together on a face of the zone count as one.", "bands": [{"percent_of_the_conductivity": 51.5, "part_of_the_mean_Hall_coefficient_1e-10_m3_C": 5.4}, {"percent_of_the_conductivity": 48.5, "part_of_the_mean_Hall_coefficient_1e-10_m3_C": -5.54}]}, "magnetoresistance": {"about": "The rise of the resistivity in a field, in % and to no finer than 0.001, for equal paths. It depends only on the field times the path. A mean is over fields and currents along x, y and z. These values have no lab check.", "transverse_mean": {"r²SCAN": {"100 T nm": 2.2, "1000 T nm": 60.0}, "PBEsol": {"100 T nm": 2.3, "1000 T nm": 66.0}, "LAK": {"100 T nm": 2.1, "1000 T nm": 58.0}, "HSE06": {"100 T nm": 2.2, "1000 T nm": 57.0}, "r²SCAN with spin–orbit coupling": {"100 T nm": 3.4, "1000 T nm": 88.0}}, "longitudinal_mean": {"r²SCAN": {"100 T nm": 0.89, "1000 T nm": 19.0}, "PBEsol": {"100 T nm": 0.94, "1000 T nm": 21.0}, "LAK": {"100 T nm": 0.92, "1000 T nm": 19.0}, "HSE06": {"100 T nm": 0.99, "1000 T nm": 19.0}, "r²SCAN with spin–orbit coupling": {"100 T nm": 0.84, "1000 T nm": 15.0}}, "in_r²SCAN_at_100_T_nm": {"field along x": {"current along x": 1.2, "current along y": 1.1, "current along z": 3.2}, "field along y": {"current along x": 2.3, "current along y": 0.54, "current along z": 2.8}, "field along z": {"current along x": 2.1, "current along y": 1.5, "current along z": 0.98}}}, "Fermi_surface": {"r²SCAN": {"rho_lambda_1e-16_ohm_m2": {"along a": 28.2, "along b": 16.7, "along c": 20.4, "mean": 20.8}, "mean_speed_1e5_m_s": 4.39, "ballistic_conductance_1e15_S_m2": {"(001)": 0.362, "(100)": 0.292, "(010)": 0.417, "(110)": 0.394, "(101)": 0.322, "(011)": 0.409, "(111)": 0.389}}, "PBEsol": {"rho_lambda_1e-16_ohm_m2": {"along a": 26.8, "along b": 16.4, "along c": 18.9, "mean": 19.8}, "mean_speed_1e5_m_s": 3.99, "ballistic_conductance_1e15_S_m2": {"(001)": 0.385, "(100)": 0.307, "(010)": 0.428, "(110)": 0.405, "(101)": 0.34, "(011)": 0.422, "(111)": 0.402}}, "LAK": {"rho_lambda_1e-16_ohm_m2": {"along a": 28.6, "along b": 16.8, "along c": 21.1, "mean": 21.1}, "mean_speed_1e5_m_s": 4.5, "ballistic_conductance_1e15_S_m2": {"(001)": 0.351, "(100)": 0.288, "(010)": 0.413, "(110)": 0.389, "(101)": 0.315, "(011)": 0.404, "(111)": 0.385}}, "HSE06": {"rho_lambda_1e-16_ohm_m2": {"along a": 29.8, "along b": 17.6, "along c": 22.2, "mean": 22.1}, "mean_speed_1e5_m_s": 5.3, "ballistic_conductance_1e15_S_m2": {"(001)": 0.333, "(100)": 0.275, "(010)": 0.392, "(110)": 0.371, "(101)": 0.301, "(011)": 0.384, "(111)": 0.366}}, "r²SCAN with spin–orbit coupling": {"rho_lambda_1e-16_ohm_m2": {"along a": 28.4, "along b": 16.7, "along c": 21.1, "mean": 21.1}, "mean_speed_1e5_m_s": 4.31, "ballistic_conductance_1e15_S_m2": {"(001)": 0.35, "(100)": 0.287, "(010)": 0.414, "(110)": 0.392, "(101)": 0.316, "(011)": 0.405, "(111)": 0.387}}}, "at_0_K": {"Hall_coefficient_1e-10_m3_C": {"r²SCAN": {"equal_mean_free_paths": {"field along a": 1.27, "field along b": -6.32, "field along c": 4.5, "mean": -0.184}, "equal_relaxation_times": {"field along a": 4.37, "field along b": -3.34, "field along c": 6.93, "mean": 2.65}}}, "largest_change_of_a_component_with_finer_meshes_and_sheets_in_r²SCAN": {"equal_mean_free_paths": {"1e-10_m3_C": 0.007, "percent_of_the_largest_component": 0.1}, "equal_relaxation_times": {"1e-10_m3_C": 0.008, "percent_of_the_largest_component": 0.1}}}, "copper_calculated_likewise": {"Hall_coefficient_at_295_K_1e-10_m3_C": {"with_the_phonons'_scattering": {"r²SCAN": -0.399, "PBEsol": -0.389, "RPBE": -0.477}, "equal_mean_free_paths": {"r²SCAN": -0.357, "PBEsol": -0.358, "LAK": -0.35, "HSE06": -0.375}, "equal_relaxation_times": {"r²SCAN": -0.452, "PBEsol": -0.453, "LAK": -0.444, "HSE06": -0.472}}, "transverse_magnetoresistance_at_100_T_nm_percent": {"r²SCAN": 0.027, "PBEsol": 0.027, "LAK": 0.027, "HSE06": 0.028}}, "structure_in_r²SCAN": {"conventional_cell": {"lengths_A": [5.7024, 3.3962, 10.7561], "angles_deg": [90.0, 90.0, 90.0]}, "primitive_vectors_A": [[5.7024, 0.0, 0.0], [0.0, 3.3962, 0.0], [0.0, 0.0, 10.7561]], "fractional_sites": [["Y", 0.0873, 0.25, 0.1378], ["Y", 0.4127, 0.75, 0.6378], ["Y", 0.9127, 0.75, 0.8622], ["Y", 0.5873, 0.25, 0.3622], ["Mo", 0.4011, 0.25, 0.8897], ["Mo", 0.0989, 0.75, 0.3897], ["Mo", 0.5989, 0.75, 0.1103], ["Mo", 0.9011, 0.25, 0.6103], ["C", 0.157, 0.25, 0.7526], ["C", 0.343, 0.75, 0.2526], ["C", 0.843, 0.75, 0.2474], ["C", 0.657, 0.25, 0.7474], ["C", 0.221, 0.25, 0.482], ["C", 0.279, 0.75, 0.982], ["C", 0.779, 0.75, 0.518], ["C", 0.721, 0.25, 0.018]]}, "notes_on_the_results": {"doubts": ["In HSE06 the program warned of a possible lower state, with a gap or unpaired spins, though true metals can get that warning too. None was searched for.", "The mean Hall coefficient's sign depends on the scattering: r²SCAN's for equal paths is the opposite of that for equal times, and so may be wrong.", "In r²SCAN its bands' parts of the mean Hall coefficient for equal paths nearly cancel, so unequal scattering could change even its sign."]}, "run_times": ["r²SCAN relaxation of the crystal, with a search for lower electronic states, in our DFT code (16 atoms): 153 s on 32 vCPUs (AMD EPYC).", "r²SCAN Fermi sheets at 295 K, with their orbits in a magnetic field, in our DFT code (16 atoms): 292 s on 16 vCPUs (AMD EPYC).", "r²SCAN Fermi sheets at 0 K, with their orbits in a magnetic field, in our DFT code, 2 runs (16 atoms): 29 to 70 s each on 16 vCPUs (AMD EPYC).", "PBEsol Fermi sheets at 295 K, with their orbits in a magnetic field, in our DFT code (16 atoms): 361 s on 16 vCPUs (Intel Xeon).", "LAK Fermi sheets at 295 K, with their orbits in a magnetic field, in our DFT code (16 atoms): 189 s on 16 vCPUs (AMD EPYC).", "HSE06 Fermi sheets at 295 K, with their orbits in a magnetic field, in our DFT code (16 atoms): 502 s on 16 vCPUs (AMD EPYC).", "r²SCAN with spin–orbit coupling Fermi sheets at 295 K, with their orbits in a magnetic field, in our DFT code, in which at least one calculation stopped for want of memory: 407 s on 16 vCPUs (Intel Xeon).", "r²SCAN with spin–orbit coupling Fermi sheets at 295 K, with their orbits in a magnetic field, in our DFT code (16 atoms): 208 s on 16 vCPUs (Intel Xeon).", "r²SCAN with spin–orbit coupling Fermi sheets at 295 K, for the sum over their triangles, in our DFT code (16 atoms): 99 s on 16 vCPUs (AMD EPYC)."]}